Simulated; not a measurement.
{"formula": "Sr2Rh2Ir", "space_group": "Immm", "property": "a calculation that gave no result", "of": {"calculation": "magnetocrystalline anisotropy", "settings": {"functional": "r2SCAN", "self-consistent": false}}, "method": {"name": "magnetocrystalline anisotropy, for the crystal as relaxed in r²SCAN", "program": "dft"}, "notes": ["The remaining notes are on the crystal's structure and ground state.", "The magnetic orders were compared without spin–orbit coupling, which is strong on Rh, and can change which is lowest.", "r²SCAN can give a metal moments that are too large, or that the real one lacks, and can choose the wrong order."], "caution": "The crystal's structure or ground state is in some doubt; see the notes after the results.", "structure": {"cell": {"a": 4.506, "b": 5.189, "c": 9.582}, "sites": [["Sr", "4i", 0, 0, 0.3039], ["Rh", "4g", 0, 0.2569, 0], ["Ir", "2b", 0, 0.5, 0.5]], "relaxed_in": "r²SCAN", "starting_structure": "a calculated one from the Alexandria database"}, "ground_state": {"method": "r²SCAN", "program": "dft", "energy_above_hull_meV_per_atom": 37, "magnetic_order": "antiferromagnetic", "kind_of_order_is_decided_in_this_method": false}, "notes_on_the_results": {"notes": ["The anisotropy is not settled, since the spins' response to spin–orbit coupling could not be solved.", "The remaining notes are on the crystal's structure and ground state.", "The magnetic order is undecided, since the lowest states are too close to rank with confidence."]}, "run_times": {"this_calculation": ["r²SCAN single point with force-theorem magnetic anisotropy, stopped by an error (10 atoms, 160 k-points, spin-polarised): 39 s on 16 vCPUs (AMD EPYC)."]}}